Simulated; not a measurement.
{"formula": "BaCoO3", "space_group": "P6_3/mmc", "property": "Bader charges", "method": {"name": "r²SCAN+U (U = 2.3 eV on Co), with Bader's analysis of the density", "program": "our DFT code", "known_error": "In our tests on over 100 crystals, our DFT code's and VASP's mean charges of an element differed by 0.01 e in the median, and by about 0.3 e at most, in perchlorates, where our DFT code's match a calculation with all the electrons."}, "notes": ["A Bader charge is not an oxidation state: in a salt it's usually smaller, and in an alloy it also counts how the atoms share the space.", "Our own script averages the atoms' charges, and gives any maximum of the density on a bond between two like atoms of a non-metal or metalloid to those atoms.", "The remaining notes are on the crystal's structure and ground state.", "In our tests on oxides, the gap in r²SCAN with a U missed measured ones by 0.5 eV on average, and was about as often too wide as too narrow.", "r²SCAN+U can choose the wrong magnetic order, or give one to a crystal that really has none."], "caution": "The crystal's structure or ground state is in some doubt; see the notes after the results.", "values": {"mean_charges_e": {"Ba": 1.65, "Co": 1.6, "O": -1.08}, "mean_basin_volumes_Å3": {"Ba": 22.5, "Co": 6.5, "O": 12.4}}, "structure": {"cell": {"a": 5.668, "c": 4.76}, "sites": [["Ba", "2c", "1/3", "2/3", 0.25], ["Co", "2a", 0, 0, 0], ["O", "6h", 0.8523, 0.7046, 0.25]], "relaxed_in": "r²SCAN+U (U = 2.3 eV on Co)", "starting_structure": "a calculated one from the Materials Project"}, "ground_state": {"method": "r²SCAN+U", "program": "our DFT code", "energy_above_hull_meV_per_atom": 0, "magnetic_order": "ferromagnetic", "kind_of_order_is_decided_in_this_method": false}, "notes_on_the_results": {"notes": ["The remaining notes are on the crystal's structure and ground state.", "The magnetic order is undecided, since the lowest states are too close to rank with confidence.", "The gap depends on the order: in r²SCAN+U and on the same k-points, another state, with opposed spins and no net moment, has a gap that is 0.05 eV wider."]}, "run_times": {"this_property": ["Our DFT code, r²SCAN+U single point with Bader charges (10 atoms, 300 k-points, spin-polarised): 38 s on 4 vCPUs (AMD EPYC)."]}}